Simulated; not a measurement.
{"formula": "ScHfSb", "space_group": "I4/mmm", "property": "optical response and colour of a metal", "method": {"name": "r²SCAN", "program": "dft", "known_error": "In our tests on 21 metals, its reflectance near 633 nm missed the measured one by 4 percentage points in the median, but by 19 to 28 in copper, TiN and AuAl₂, and in an earlier test by 38 in VN."}, "notes": ["The spectrum is that of independent particles, without local fields or spin–orbit coupling. The free electrons' damping isn't calculated, but taken as 0.1 eV. The transitions between bands are smeared by 0.1 eV, and their lifetimes, which would smooth peaks and dips, are left out.", "A reflectance is a flat surface's at normal incidence, and the colour is that of its mirror reflection in daylight. They and ε are means over polarisations. The film is free-standing and has that mean ε, and the sunlight is AM1.5G. The sphere is far smaller than the wavelength, and a value for a range is a mean over photon energy. The dip is the lowest clear local minimum from 390 to 750 nm, and its place is only rough.", "The lowest plasmon is taken as the first energy at which ε₁ rises through zero with an ε₂ under 2, or under 5 if that zero is sharp. The strongest peak of energy loss can lie far higher. Over 8 eV ε₁ often grazes zero, so the plasmon can be many eV wide, and another zero could have counted. Its energy hasn't been tested against measurement."], "caution": "The crystal's structure or ground state is in some doubt; see the notes after the results.", "values": {"unscreened_plasma_energy_of_free_electrons_eV": 3.6, "least_unscreened_plasma_energy_over_polarisations_eV": 2.85, "polarisation_of_plasmon_and_onset": "across c", "lowest_plasmon_eV": 16.88, "interband_onset_eV": null, "reflectance_percent": {"450 nm": 38, "550 nm": 41, "633 nm": 48, "650 nm": 48}, "permittivity_at_633_nm": {"ε1": 1.4, "ε2": 15}, "dip_in_reflectance": {"wavelength_nm": 490, "reflectance_percent": 34}, "interband_ε2": {"0.5 eV": 56, "0.75 eV": 39, "1 eV": 20, "1.25 eV": 16, "1.5 eV": 16, "2 eV": 15, "3 eV": 13, "5 eV": 9.8}, "colour_CIELAB": {"L*": 71, "a*": 7, "b*": 5, "C*": 9}, "sunlight_absorbed_by_an_opaque_piece_percent": 49, "daylight_through_a_10_nm_film_percent": 38, "width_of_hyperbolic_range_eV": 0.0, "absorption_of_a_small_sphere_in_water_um2_per_um3": {"400 to 700 nm": 16, "700 to 1350 nm": 7.4}, "mean_interband_ε2_from_800_to_2500_nm": 27}, "structure": {"cell": {"a": 4.153, "c": 15.791}, "sites": [["Sc", "4e", 0, 0, 0.1734], ["Hf", "4c", 0, 0.5, 0], ["Sb", "4e", 0, 0, 0.3603]], "relaxed_in": "r²SCAN", "starting_structure": "a calculated one from the Alexandria database"}, "ground_state": {"method": "r²SCAN", "program": "dft", "energy_above_hull_meV_per_atom": 33, "magnetic_order": "none"}, "notes_on_the_results": {"notes": ["The free electrons' plasma energy is 3.60 eV (3.9 across c and 2.9 along c). The plasmon is given for light polarised across c, where the crystal conducts best. That polarisation's ε₁ first rises through zero at 2.11 eV, but with an ε₂ of 10 that is too damped to count as a plasmon. The lowest zero that is sharp, or has little loss, is the plasmon at 16.88 eV.", "Up to 8 eV, the mean ε₂ of the transitions between bands has local peaks of 14 at 3.1 eV and 8.7 at 7.1 eV. For light polarised across c, the ε₂ of the transitions between bands is already over 1 at 0.3 eV, the lowest energy that is looked at, so no onset is given. A clear window, in which it stays under 1 just above the plasmon, is looked for only where the plasmon lies under 5 eV.", "At 633 nm, by axis, ε is −0.54 + 12i across c and 5.4 + 21i along c. Depending on the polarisation, it reflects 46% across c and 51% along c, a contrast of 5 points.", "Between 0.5 and 5 eV, a small sphere of it in water absorbs with its most prominent peak at 2.33 eV, where its cross-section for each volume is 19 μm² per μm³ and ε is 2.3 + 8.2i for the polarisation that absorbs most. By 5 eV that cross-section has risen further, to 45. The sphere's plasmon needs ε₁ near −3.5 and a small ε₂.", "From 0.91 eV to 2.11 eV, ε₁ is negative for one polarisation and positive for another, and that is the widest of several such stretches. But to count as hyperbolic it has to be larger in size than ε₂ in both, and no such range is 0.05 eV wide. Within that stretch it comes nearest at 1.13 eV, where ε is −13 + 19i across c and 8.2 + 13i along c.", "The remaining notes are on the crystal's structure and ground state.", "Another structure of this formula, one from Alexandria in space group P4/nmm, lies 15 meV per atom below the crystal."]}, "run_times": {"this_property": ["r²SCAN single point with independent-particle optics (6 atoms, 512 k-points, 113 bands, k·p interpolation between the k-points): 64 s on 4 vCPUs (AMD EPYC)."]}}